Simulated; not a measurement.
{"formula": "Y3GeO7", "space_group": "C222_1", "property": "refractive index and optical absorption", "method": {"name": "r²SCAN by independent particles, moved to HSE06's gap, without excitons, local fields, phonons or spin–orbit coupling", "program": "dft", "known_error": "We have no test on magnets, and in our tests on 54 other crystals with direct gaps over 1.2 eV, it missed the refractive index measured below the gap by 3% on average."}, "notes": ["The onsets share the error of HSE06's gap. We have no test on such magnets, and in our tests on 44 magnetic insulators of 3d metals HSE06 missed the measured gap by 0.7 eV on average.", "Coordinates of k are in the reciprocal axes of the conventional cell.", "The remaining notes are on the crystal's structure and ground state.", "Where the moments lie on non-metals, the gap in r²SCAN can be far narrower than a hybrid functional's.", "r²SCAN can choose the wrong magnetic order, or give one to a crystal that really has none."], "caution": "Some of these results are doubtful; see the notes after them.", "values": {"refractive_index_at_long_wavelengths": 2.14, "electronic_permittivity": 4.6, "refractive_index_at_589_nm": 2.63, "refractive_index_at_589_nm_by_polarisation": {"along a": 2.25, "along b": 3.25, "along c": 2.26}, "birefringence_at_long_wavelengths": 0.37, "birefringence_at_589_nm": 1.005, "abbe_number": null, "onset_of_direct_absorption_at_1_per_μm_eV": 1.77, "onset_above_band_gap_eV": 0.13, "onset_of_direct_absorption_at_10_per_μm_eV": 2.17, "direct_absorption_at_589_nm_per_μm": 7.1, "efficiency_of_an_ideal_solar_cell_0.5_μm_thick_by_direct_absorption_percent": 26.2}, "structure": {"cell": {"a": 7.468, "b": 10.108, "c": 7.345}, "sites": [["Y", "4a", 0.0271, 0, 0], ["Y", "8c", 0.2289, 0.272, 0.7549], ["Ge", "4a", 0.4863, 0, 0], ["O", "4b", 0, 0.134, 0.25], ["O", "4b", 0, 0.5609, 0.25], ["O", "4b", 0, 0.8625, 0.25], ["O", "8c", 0.189, 0.3874, 0.0317], ["O", "8c", 0.1964, 0.3749, 0.4744]], "relaxed_in": "r²SCAN", "starting_structure": "a calculated one from the Alexandria database"}, "ground_state": {"method": "r²SCAN", "program": "dft", "energy_above_hull_meV_per_atom": 92, "magnetic_order": "ferromagnetic", "kind_of_order_is_decided_in_this_method": false}, "notes_on_the_results": {"notes": ["Every transition is moved up by 1.22 eV, which makes the least direct gap 1.64 eV, as in HSE06. That is also its band gap.", "The transition across r²SCAN's least direct gap, at the zone-boundary point k = (0, 1, 0), is forbidden or nearly so: its Kane energy 2|p|²/m is under 0.01 eV. No transition at that point up to 3.0 eV higher has a mean Kane energy of 1 eV.", "Some polarisation reaches 1 per μm at 1.68 eV, and at 1.91 eV all of them do, a spread of 0.23 eV. By axis, it is first reached at 1.91 eV along a, 1.73 eV along b and 1.68 eV along c.", "Up to 9 eV, the mean ε₂, smoothed, has peaks of 3.6 at 2.3 eV and 0.36 at 5.9 eV.", "Light of 589 nm lies above the direct gap, so the index there is the real part of a complex one, which we haven't tested and which can change fast with the wavelength. The mean index doesn't rise from 656 nm to 486, where it is 2.54 and 2.18, so it has no Abbe number.", "Sunlight (AM1.5G) offers 24.5 mA/cm² above the band gap of 1.64 eV, of which a film 500 nm thick on a mirror, with no reflection at its front, absorbs 21.4. With only the radiative loss of a perfect absorber with that gap, a film's efficiency would be 26.2%. That is as uncertain as the absorption near the edge.", "The shift exceeds the gap that it corrects, so the strength of the absorption near the edge is uncertain. Where that absorption is strong, the index is uncertain too, even at long wavelengths. In a magnet one shift for all transitions is crude, and those within an ion's own shell, which colour many such crystals, are missing.", "The remaining notes are on the crystal's structure and ground state.", "The magnetic order is undecided, since the lowest states are too close to rank with confidence.", "The gap depends on the order: in r²SCAN and on the same k-points, another state, with opposed spins and no net moment, has a gap that is 0.09 eV wider."]}, "run_times": {"this_property": ["HSE06 single point with band energies (22 atoms, 36 k-points, bands at 4 k-points, spin-polarised): 86 s on 16 vCPUs (AMD EPYC).", "r²SCAN single point with independent-particle optics, 2 runs (22 atoms, 144 k-points, spin-polarised): 52 s (1 k-point for the optics, 56 empty bands) and 4.7 min (92 empty bands) on 16 vCPUs (AMD EPYC).", "Together these used 1.9 vCPU-hours."]}}